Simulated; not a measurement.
{"formula": "H2PoCl6", "space_group": "C2/c", "property": "electric field gradients and quadrupole couplings", "method": {"name": "r²SCAN+rVV10", "program": "dft", "known_error": "In our tests on 74 crystals, 83 quadrupole couplings of various elements lay typically 10% from the measured ones, and within 25% four times in five, though small ones can be far off."}, "notes": ["The gradients are for atoms at rest. Vzz is the tensor's principal value of largest size. A coupling is the size of eQVzz/h, for the isotope's tabulated quadrupole moment Q (Stone, IAEA, INDC(NDS)-0833, 2021). A site's number counts its element's sites in the structure's order.", "Spin–orbit coupling is left out, which can move the gradients at and beside Po. In our tests it moved some heavy elements' by next to nothing, and Bi's in Bi₂Se₃ by over half.", "We haven't compared a gradient at Po with measurement, so the known error doesn't cover it.", "Our tests had no ²H.", "The remaining notes are on the crystal's structure and ground state.", "Nearly all the compounds of Po from which the hull is built are copies of like elements' compounds, so a missing competing phase is likelier than usual.", "Without spin–orbit coupling, the gap in r²SCAN+rVV10 of a compound of Pb, Bi or Po can be far wider than the real one, as it is in PbTe and Bi₂Te₃.", "With spin–orbit coupling a gap in r²SCAN+rVV10 is usually too narrow, so it needn't be nearer the real one than the gap without."], "caution": "Some of these results are doubtful; see the notes after them.", "values": {"sites": {"H": {"Vzz_1e21_V_per_m2": 2.4, "asymmetry": 0.01, "isotope": "2H", "quadrupole_coupling_size_MHz": 0.166, "highest_NQR_line_MHz": 0.125}, "Po": {"Vzz_1e21_V_per_m2": 16.2, "asymmetry": 0.67}, "Cl1": {"Vzz_1e21_V_per_m2": -12.3, "asymmetry": 0.86, "Vzz_axis": "at 89° to its shortest bond (to Po)", "isotope": "35Cl", "quadrupole_coupling_size_MHz": 24.2, "highest_NQR_line_MHz": 13.5}, "Cl2": {"Vzz_1e21_V_per_m2": 22.7, "asymmetry": 0.02, "Vzz_axis": "towards a neighbouring Po", "isotope": "35Cl", "quadrupole_coupling_size_MHz": 44.9, "highest_NQR_line_MHz": 22.4}, "Cl3": {"Vzz_1e21_V_per_m2": 30.5, "asymmetry": 0.09, "Vzz_axis": "towards a neighbouring H", "isotope": "35Cl", "quadrupole_coupling_size_MHz": 60.3, "highest_NQR_line_MHz": 30.2}}}, "structure": {"cell": {"a": 12.368, "b": 11.295, "c": 6.397, "beta": 98.67}, "sites": [["H", "8f", 0.1256, 0.0228, 0.469], ["Po", "4e", 0, 0.3861, 0.25], ["Cl", "8f", 0.1232, 0.4186, 0.6196], ["Cl", "8f", 0.1246, 0.2433, 0.1254], ["Cl", "8f", 0.1277, 0.0878, 0.6361]], "relaxed_in": "r²SCAN+rVV10", "starting_structure": "a guess, made by putting other elements into another crystal's structure, with its cell estimated from like compounds, by learned potentials and a fit to DFT's volumes"}, "ground_state": {"method": "r²SCAN+rVV10", "program": "dft", "energy_above_hull_meV_per_atom": 7, "magnetic_order": "none"}, "notes_on_the_results": {"notes": ["By Löwdin's projections, Cl1's p orbital along the axis of Vzz holds 1.95 electrons, and the two across it 1.73 each on average; Cl2's p orbital along the axis of Vzz holds 1.51 electrons, and the two across it 1.93 each on average; Cl3's p orbital along the axis of Vzz holds 1.39 electrons, and the two across it 1.98 each on average. These counts move charge from anions to cations, so they compare only between sites with like neighbours, and to about 0.03 electron. In our tests such counts followed large changes of a gradient, but not always those of about 10%.", "Where the asymmetry is near 1, Vzz's sign and axis say little."]}, "run_times": {"this_property": ["r²SCAN+rVV10 single point with electric field gradients (18 atoms, 90 k-points): 13 s on 16 vCPUs (Intel Xeon).", "r²SCAN+rVV10 single point (18 atoms, 90 k-points): 13 s on 16 vCPUs (Intel Xeon).", "Together these used 6.9 vCPU-minutes."]}}